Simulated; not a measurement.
{"formula": "HfRhGa4", "space_group": "Cmcm", "property": "orbital make-up of the electronic states", "method": {"name": "r²SCAN, with Löwdin's projections of the states", "program": "our DFT code", "known_error": "In our tests on 61 crystals, our DFT code and VASP agreed within 0.05 eV on a centre and 1 point on a share nine times in ten, but another choice of orbitals often changes a share by 10 to 60% of itself, and typically moves a centre by 0.1 eV, or by 0.3 for an early metal's d and 0.7 for a metal's p."}, "notes": ["Our DFT code projects the states on free atoms' orbitals, made orthogonal by Löwdin's method, and our own script averages over energy, so counts and shares are approximate.", "A shell's centre is the mean energy of the middle 80% of its filled states, over all its element's atoms, and its marks are the means around their 10% and 90% points. Its count includes its share of the bonds, so a formally empty shell has one too.", "Energies are from the Fermi level, and states are counted down to −12 eV, or −17 for Hf 5d, Ga 4s and Ga 4p. A shell may have gaps between its marks, so its centre is a mean and needn't be a level. Weight in a distant band can pull a mark far out, and the centre too.", "Densities of states are of both spins, and are converged to about 5%, except beside narrow peaks and in dips. Those at the Fermi level are averaged over about 0.1 eV, so beside a steep edge they take in its tail.", "The rest of the states lies in shells that aren't named, such as most elements' outer s, or in no orbital, as between the atoms. Most metals' empty p shells aren't projected on, so their neighbours' counts and shares take in part of that weight.", "These states are calculated without spin–orbit coupling, which would split Hf 5d."], "structure": {"cell": {"a": 4.078, "b": 14.841, "c": 6.532}, "sites": [["Hf", "4c", 0, 0.3735, 0.25], ["Rh", "4c", 0, 0.7203, 0.25], ["Ga", "4a", 0, 0, 0], ["Ga", "4c", 0, 0.557, 0.25], ["Ga", "8f", 0, 0.1763, 0.0454]], "relaxed_in": "r²SCAN", "starting_structure": "a calculated one from the Alexandria database"}, "values": {"filled_shells": {"Hf 5d": {"electrons_per_atom": 3.0, "centre_eV": -2.73, "lower_mark_eV": -7.0, "upper_mark_eV": -0.5}, "Rh 4d": {"electrons_per_atom": 8.4, "centre_eV": -3.24, "lower_mark_eV": -5.4, "upper_mark_eV": -1.5}, "Ga 4s": {"electrons_per_atom": 1.0, "centre_eV": -7.01, "lower_mark_eV": -10.5, "upper_mark_eV": -2.6}, "Ga 4p": {"electrons_per_atom": 2.1, "centre_eV": -4.13, "lower_mark_eV": -8.9, "upper_mark_eV": -1.0}}, "states_at_the_fermi_level_per_eV_per_atom": 0.28, "mean_states_per_eV_per_atom_in_ranges_from_the_fermi_level": {"−1.5 to 0 eV": 0.38, "−0.3 to 0 eV": 0.32, "0 to 0.3 eV": 0.25, "0 to 1.5 eV": 0.43}, "shares_at_the_fermi_level_percent": {"Hf 5d": 35, "Ga 4p": 35, "Rh 4d": 16, "Ga 4s": 8, "the rest": 5}, "states_at_the_fermi_level_per_eV_per_atom_of_its_element": {"Hf 5d": 0.6, "Rh 4d": 0.28, "Ga 4s": 0.033, "Ga 4p": 0.15}}, "ground_state": {"method": "r²SCAN", "program": "our DFT code", "energy_above_hull_meV_per_atom": 103, "magnetic_order": "none"}, "notes_on_the_results": {"notes": ["Within 1.5 eV of the Fermi level the density of states, per eV and atom and averaged over about 0.1 eV, is highest (0.70) at +0.95 eV. Within 1.5 eV of the Fermi level it is lowest (0.24) at +0.20 eV."]}, "run_times": {"this_property": ["Our DFT code, r²SCAN single point with density of states (12 atoms, 486 k-points, 2,890-point k-mesh for the density of states): 82 s on 16 vCPUs (Intel Xeon)."]}}